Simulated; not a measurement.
{"formula": "SrPd2P4", "space_group": "Fddd", "property": "vacancy", "of": {"defect": "Sr vacancy", "charge": 0}, "method": {"name": "r²SCAN supercell, relaxed in a fixed cell", "program": "dft", "known_error": "In 25 pure metals the vacancy's energy was 0.3 eV from the measured one on average and up to 1.1 eV off; no alloy or metallic compound was checked, and of magnetic compounds only two oxides, whose O vacancies were 0.3 and 0.9 eV too high."}, "notes": ["It is in a supercell of 56 atoms that repeats every 10.0 Å.", "In the compound the chemical potential of Sr is at most its element's, and wherever it is lower, the vacancy costs less by as much."], "structure": {"origin_choice": 2, "cell": {"a": 5.365, "b": 9.989, "c": 19.783}, "sites": [["Sr", "8a", 0.125, 0.125, 0.125], ["Pd", "16g", 0.125, 0.125, 0.5073], ["P", "32h", 0.0554, 0.3217, 0.5725]], "relaxed_in": "r²SCAN", "starting_structure": "a guess, made by putting other elements into another crystal's structure, and relaxing or resizing it with learned potentials"}, "values": {"formation_energy_with_its_atom_put_in_its_element_eV": 3.86, "the_same_with_no_atom_moved_eV": 3.92, "element_as": "fcc Sr (space group Fm-3m, ferromagnetic in r²SCAN, unlike the real metal; the moments lower that metal by about 8 meV per Sr atom)", "change_of_net_moment_muB": 0.0}, "ground_state": {"method": "r²SCAN", "program": "dft", "energy_above_hull_meV_per_atom": 39, "magnetic_order": "none"}, "notes_on_the_results": {"notes": ["Relaxing moves the nearest atoms: 12 P by 0.04 Å inwards; 4 Pd by 0.04 Å outwards.", "A learned potential (PET-OMat) gave DFT its first guess, and found no other low minimum by pushing the atoms around this vacancy."]}, "run_times": {"this_property": ["The learned potential PET-OMat, relaxations of a supercell with a vacancy (55 atoms, 1 defect position): 37 s on 16 vCPUs (AMD EPYC).", "r²SCAN relaxation in a fixed cell, 2 runs (3×3×3 k-mesh, 4 steps): 73 s (55 atoms) and 1.7 min (56 atoms) on 16 vCPUs (Intel Xeon).", "r²SCAN single point, 5 runs: from 52 s (55 atoms, 3×3×3 k-mesh) to 4.0 min (55 atoms, 144 k-points) on 16 vCPUs (Intel Xeon), summing to 8.8 min.", "r²SCAN single point (14 atoms, 108 k-points): 23 s on 4 vCPUs (Intel Xeon).", "Together these used 3.3 vCPU-hours.", "Its runs, timed or not, include those on the perfect crystal, but not any shared ones behind its element's energy."]}}